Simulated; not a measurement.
{"material": "amorphous SiO₂/largely crystalline HfO₂ with an oxide layer of 50% Gd and 50% Nb", "family": "dipole layers between amorphous silica and largely crystalline hafnia", "design": {"dopant": "Nb", "codopant": "Gd", "share": 50}, "added_cations_1e14_per_cm2": {"Gd": 3.63, "Nb": 3.63}, "method": "Learned potentials made this structure. NEP89 quenched the two films, and PET-MAD relaxed them, and then, with every mass set to 25 u, melted the middle of the stack at 5000 K, held it at 3200 K for 4.5 ps, cooled it to 1400 K in 9 ps and then to 100 K, and relaxed it. r²SCAN in VASP at 420 eV (PAW, Γ point, dipole correction) then relaxed it for up to 12 steps, towards 0.12 eV/Å. Atoms tagged 0 stayed where the potentials put them, and those tagged 2 moved as one body. A threshold shift is the vacuum step of a blank, which is the same stack with a layer of HfO₂, less this stack's. The learned potential is poor for open 4f shells, so it melted Y in place of Gd, and only the DFT relaxation tells the two apart. There Gd is trivalent, with its 4f electrons held in the core, so their levels are left out of the gap. Our DFT code has no PAW file of Eu, Gd or Yb with 4f in the core, so VASP calculated these cells. The undoped ones are our DFT code's.", "check_against_measurements": "This method missed its check: for six elements, differences between mean shifts were 0.32 V off, where 0.25 was allowed and predicting no change gives 0.44. That supports a large change's direction, and not its size. The other quantities are unchecked. Measured with Gd alone, in other stacks: about −0.35 V from a cap of unknown dose, though +0.11 V without the gate's silicon overlayer (Caraveo-Frescas et al., Applied Physics Letters, 2012). No measured shift was compared for Nb.", "limits": "There is no silicon channel, gate metal or fixed charge, and the layer was put at the interface by hand. The potentials have no explicit long-range electrostatics. PET-MAD's energies favour large dipoles more than r²SCAN's do, so it probably exaggerates differences between layers. The slab's free faces can set its gap. The melt's height is fixed by an assumed volume for each oxide, which the added thickness mostly repeats.", "note": "This is one small glass. Its step scatters from glass to glass by 0.6 to 1.2 V, depending on the layer, so only the mean of many is a prediction. A state's shares are of its weight inside VASP's PAW spheres, and another division would give other shares.", "zero_of_the_shifts": "The blank only adds HfO₂ to HfO₂, which should shift nothing, yet its vacuum step lies 0.26 ± 0.05 V from that of the stack with no layer, for an unknown cause. So the zero of these shifts is unsure by about that much, and those from the blank were mostly more negative than the measured ones. This layer's mean shift is negative from the blank and positive from the stack with no layer, so the calculation doesn't show which way it moves a threshold.", "threshold_shift_of_all_cells_V": {"mean": -0.213, "standard_error": 0.074, "cells": 127, "mean_from_the_stack_with_no_layer": 0.05}, "r2SCAN": {"vacuum_step_hafnia_less_silica_eV": -1.717, "slab_gap_eV": 2.812, "highest_filled_state_shares": {"O": 0.87, "Si": 0.0, "Hf": 0.08, "Nb": 0.0, "Gd": 0.05}, "lowest_empty_state_shares": {"O": 0.15, "Si": 0.01, "Hf": 0.01, "Nb": 0.81, "Gd": 0.02}, "threshold_shift_V": 0.057, "largest_force_left_eV_per_angstrom": 0.177, "dopants": {"Gd": {"effective_coordination_number": 5.14, "oxygen_bond_angstrom": 2.261, "share_of_its_oxygens_on_Si": 0.29, "share_of_its_oxygens_on_Hf": 0.57}, "Nb": {"effective_coordination_number": 4.4, "oxygen_bond_angstrom": 1.912, "share_of_its_oxygens_on_Si": 0.33, "share_of_its_oxygens_on_Hf": 0.44}}, "Si_O_Si_bridges": 43, "oxygens_on_one_Si": 10, "O_O_bonds": 0}, "structure_from_the_learned_potentials": {"cell_angstrom": [10.5, 10.5, 30.0], "elements": "O O O O O O Si O O O O Si O Si O O O O O O Si Si O O O Si O O Si Si O O Si O O O Si Si O O O Si O Si O Si O O O O O Si Si Si O O Si Si O Si O Si O Si O O O Si O O O Si O Hf Hf O O Hf O Hf Hf O O Hf O O Hf O O O O O Hf Hf Hf O O O O O O Hf O Hf O O O Hf O Hf O Hf Hf Hf O O Hf O O O O O O Hf O O O O O O O O Hf O O O Hf Hf O O Hf Hf O O O O Nb Gd O O O O Gd O O Nb Gd O Nb O O O Nb O O O Gd O", "tags": "011100101001001010101011100101000010110010110100011001110010010011011101122211221122222221111111222122221222111221111121211112221121122121222111111111111111111111111111", "positions_angstrom": [[5.513, 0.102, 5.783], [9.85, 0.65, 10.154], [5.75, 6.319, 13.273], [6.03, 6.929, 10.634], [1.048, 9.253, 6.547], [4.401, 6.578, 8.671], [4.324, 3.387, 9.91], [0.268, 1.223, 5.742], [7.133, 2.135, 11.718], [9.171, 1.807, 7.728], [7.974, 6.078, 5.614], [5.382, 0.007, 14.336], [6.774, 4.021, 6.592], [9.333, 6.546, 8.356], [4.686, 1.974, 10.644], [2.059, 8.61, 8.86], [9.95, 8.891, 11.371], [5.366, 3.629, 8.674], [9.295, 6.737, 9.956], [2.837, 3.448, 9.234], [5.072, 7.716, 9.621], [8.251, 4.642, 6.392], [4.251, 4.356, 11.241], [7.975, 7.489, 12.212], [3.676, 3.276, 13.757], [6.03, 10.327, 8.797], [4.247, 4.987, 6.629], [6.411, 0.104, 10.333], [10.263, 1.562, 8.88], [2.455, 8.762, 10.41], [8.074, 7.434, 7.801], [4.642, 2.486, 6.375], [9.298, 1.867, 6.108], [9.106, 3.44, 5.67], [0.05, 0.586, 12.727], [2.879, 0.58, 6.282], [5.841, 1.17, 11.404], [1.382, 6.126, 11.741], [4.71, 0.629, 8.256], [7.489, 8.835, 5.687], [5.994, 9.032, 14.439], [4.408, 0.924, 6.666], [1.976, 7.54, 11.316], [10.244, 1.578, 13.958], [7.22, 0.104, 7.744], [3.143, 3.985, 12.449], [5.75, 8.758, 8.56], [9.016, 5.047, 7.782], [2.831, 7.26, 6.726], [1.991, 3.069, 11.652], [1.74, 10.109, 10.969], [1.318, 0.357, 6.662], [1.547, 7.996, 7.453], [1.533, 3.644, 10.189], [2.348, 5.38, 12.797], [1.239, 5.221, 10.389], [7.268, 7.373, 6.367], [4.265, 6.544, 7.049], [7.328, 4.598, 18.853], [5.257, 3.793, 7.061], [1.049, 0.831, 8.199], [6.705, 6.485, 12.037], [5.643, 7.14, 6.407], [7.098, 10.354, 6.132], [5.383, 0.564, 12.813], [4.07, 8.693, 10.473], [0.276, 7.023, 7.735], [0.155, 10.328, 11.312], [8.103, 6.996, 18.383], [0.234, 2.974, 9.531], [8.124, 0.929, 5.47], [9.388, 7.393, 11.448], [9.215, 4.73, 20.828], [0.442, 1.93, 24.099], [0.442, 7.185, 24.098], [5.695, 3.083, 24.521], [0.327, 10.212, 18.852], [5.483, 3.585, 18.958], [9.196, 8.334, 24.522], [9.193, 9.77, 22.994], [0.477, 1.061, 20.376], [9.071, 1.936, 20.297], [2.187, 8.332, 24.524], [7.442, 7.186, 24.103], [7.442, 0.68, 22.513], [3.942, 0.68, 22.511], [2.192, 4.519, 23.001], [5.693, 8.334, 24.53], [9.193, 5.892, 24.471], [5.682, 4.732, 20.857], [4.013, 10.218, 18.84], [9.094, 7.273, 20.65], [5.455, 8.813, 19.08], [2.196, 9.162, 18.753], [7.465, 0.673, 20.437], [9.216, 9.953, 20.858], [7.446, 3.407, 22.706], [3.942, 5.932, 22.516], [0.445, 5.923, 22.518], [3.561, 7.818, 19.571], [0.444, 3.397, 22.709], [3.942, 7.182, 24.102], [5.689, 0.642, 24.468], [2.191, 9.767, 22.992], [2.189, 10.138, 20.751], [0.442, 8.647, 22.699], [2.195, 5.89, 24.472], [5.694, 4.523, 22.997], [0.69, 9.642, 15.179], [3.892, 1.019, 20.372], [8.633, 1.583, 17.41], [5.692, 9.771, 22.998], [9.196, 4.521, 23.0], [7.538, 5.994, 20.364], [8.447, 4.128, 16.537], [0.608, 2.18, 18.491], [2.164, 3.614, 18.812], [5.64, 10.05, 20.89], [2.19, 3.079, 24.529], [5.964, 2.019, 20.171], [3.943, 3.405, 22.712], [7.124, 3.362, 14.348], [3.948, 4.908, 18.891], [4.067, 6.114, 20.44], [2.197, 5.168, 20.822], [9.191, 0.64, 24.466], [3.943, 8.654, 22.713], [0.442, 0.673, 22.514], [7.518, 5.021, 11.837], [2.502, 8.157, 17.034], [7.441, 5.933, 22.518], [9.401, 9.322, 17.115], [9.331, 8.712, 19.159], [9.193, 3.082, 24.526], [5.69, 5.892, 24.47], [2.125, 2.218, 20.608], [7.443, 1.936, 24.095], [0.329, 6.066, 20.408], [7.442, 8.654, 22.712], [2.191, 0.638, 24.465], [3.941, 1.932, 24.097], [0.051, 0.48, 16.772], [0.722, 7.753, 19.345], [2.072, 0.225, 17.06], [6.433, 0.821, 15.343], [6.103, 2.757, 17.161], [7.515, 5.813, 16.939], [3.007, 2.3, 15.553], [0.468, 4.868, 18.826], [7.384, 9.753, 18.939], [10.385, 6.423, 12.302], [5.918, 7.208, 20.239], [7.446, 9.248, 16.197], [5.751, 5.54, 16.738], [3.885, 0.2, 14.978], [7.522, 2.338, 16.097], [9.308, 3.453, 18.721], [9.673, 2.952, 13.179], [2.443, 9.271, 15.543], [2.438, 3.712, 16.926], [5.685, 8.431, 17.151], [3.86, 2.359, 18.837], [7.917, 3.458, 12.744], [3.26, 8.049, 14.448], [7.657, 7.073, 15.612], [9.084, 1.082, 15.005], [5.106, 7.103, 15.121], [0.938, 1.847, 15.013]]}, "structure_after_r2SCAN": {"cell_angstrom": [10.5, 10.5, 30.0], "elements": "O O O O O O Si O O O O Si O Si O O O O O O Si Si O O O Si O O Si Si O O Si O O O Si Si O O O Si O Si O Si O O O O O Si Si Si O O Si Si O Si O Si O Si O O O Si O O O Si O Hf Hf O O Hf O Hf Hf O O Hf O O Hf O O O O O Hf Hf Hf O O O O O O Hf O Hf O O O Hf O Hf O Hf Hf Hf O O Hf O O O O O O Hf O O O O O O O O Hf O O O Hf Hf O O Hf Hf O O O O Nb Gd O O O O Gd O O Nb Gd O Nb O O O Nb O O O Gd O", "tags": "011100101001001010101011100101000010110010110100011001110010010011011101122211221122222221111111222122221222111221111121211112221121122121222111111111111111111111111111", "positions_angstrom": [[5.513, 0.102, 5.783], [9.818, 0.602, 10.101], [5.702, 6.324, 13.199], [6.035, 6.992, 10.599], [1.048, 9.253, 6.547], [4.401, 6.578, 8.671], [4.323, 3.395, 9.902], [0.268, 1.223, 5.742], [7.184, 2.159, 11.542], [9.171, 1.807, 7.728], [7.974, 6.078, 5.614], [5.282, 0.098, 14.239], [6.774, 4.021, 6.592], [9.333, 6.546, 8.356], [4.685, 1.971, 10.59], [2.059, 8.61, 8.86], [9.939, 8.915, 11.435], [5.366, 3.629, 8.674], [9.315, 6.78, 9.954], [2.837, 3.448, 9.234], [5.046, 7.74, 9.606], [8.251, 4.642, 6.392], [4.266, 4.346, 11.248], [7.965, 7.504, 12.216], [3.694, 3.316, 13.794], [6.03, 10.327, 8.797], [4.247, 4.987, 6.629], [6.413, 0.068, 10.33], [10.263, 1.562, 8.88], [2.441, 8.764, 10.408], [8.074, 7.434, 7.801], [4.642, 2.486, 6.375], [9.298, 1.867, 6.108], [9.106, 3.44, 5.67], [0.052, 0.722, 12.626], [2.879, 0.58, 6.282], [5.868, 1.203, 11.33], [1.368, 6.123, 11.747], [4.71, 0.629, 8.256], [7.489, 8.835, 5.687], [5.818, 9.095, 14.329], [4.408, 0.924, 6.666], [1.955, 7.526, 11.284], [10.212, 1.746, 13.808], [7.22, 0.104, 7.744], [3.161, 3.989, 12.466], [5.75, 8.758, 8.56], [9.016, 5.047, 7.782], [2.831, 7.26, 6.726], [2.02, 3.065, 11.668], [1.726, 10.108, 10.97], [1.318, 0.357, 6.662], [1.547, 7.996, 7.453], [1.541, 3.629, 10.207], [2.353, 5.387, 12.794], [1.212, 5.198, 10.411], [7.268, 7.373, 6.367], [4.265, 6.544, 7.049], [7.259, 4.854, 18.651], [5.257, 3.793, 7.061], [1.049, 0.831, 8.199], [6.684, 6.528, 11.989], [5.643, 7.14, 6.407], [7.098, 10.354, 6.132], [5.397, 0.677, 12.75], [4.055, 8.713, 10.474], [0.276, 7.023, 7.735], [0.139, 10.345, 11.286], [8.057, 7.228, 18.152], [0.234, 2.948, 9.573], [8.124, 0.929, 5.47], [9.384, 7.413, 11.459], [9.151, 5.063, 20.586], [0.377, 2.3, 23.835], [0.377, 7.555, 23.833], [5.63, 3.453, 24.256], [0.232, 10.512, 18.632], [5.406, 3.905, 18.698], [9.131, 8.704, 24.258], [9.128, 10.14, 22.729], [0.445, 1.394, 20.128], [8.996, 2.212, 20.04], [2.122, 8.702, 24.259], [7.377, 7.556, 23.838], [7.377, 1.051, 22.248], [3.876, 1.05, 22.246], [2.127, 4.889, 22.736], [5.628, 8.704, 24.266], [9.128, 6.262, 24.207], [5.605, 5.048, 20.605], [3.939, 10.534, 18.598], [9.017, 7.583, 20.416], [5.356, 9.111, 18.893], [2.12, 9.461, 18.537], [7.394, 0.975, 20.179], [9.111, 10.266, 20.62], [7.381, 3.777, 22.442], [3.877, 6.302, 22.251], [0.38, 6.293, 22.254], [3.487, 8.161, 19.409], [0.379, 3.768, 22.444], [3.877, 7.553, 23.838], [5.624, 1.013, 24.203], [2.126, 10.138, 22.728], [2.113, 10.479, 20.494], [0.377, 9.017, 22.435], [2.13, 6.26, 24.208], [5.629, 4.893, 22.732], [0.547, 9.789, 14.991], [3.841, 1.366, 20.098], [8.672, 1.764, 17.211], [5.627, 10.141, 22.734], [9.131, 4.891, 22.735], [7.473, 6.301, 20.113], [8.386, 4.281, 16.293], [0.616, 2.499, 18.346], [2.106, 3.986, 18.604], [5.577, 10.378, 20.647], [2.125, 3.45, 24.264], [5.87, 2.325, 19.906], [3.878, 3.776, 22.447], [7.029, 3.44, 14.153], [3.88, 5.23, 18.663], [4.01, 6.436, 20.199], [2.131, 5.502, 20.582], [9.126, 1.01, 24.202], [3.878, 9.024, 22.449], [0.377, 1.044, 22.25], [7.486, 5.09, 11.657], [2.486, 8.362, 16.882], [7.376, 6.303, 22.254], [9.35, 9.472, 16.93], [9.262, 9.004, 18.959], [9.128, 3.452, 24.261], [5.625, 6.262, 24.206], [2.121, 2.546, 20.387], [7.378, 2.307, 23.831], [0.257, 6.394, 20.168], [7.376, 9.024, 22.447], [2.126, 1.008, 24.2], [3.876, 2.303, 23.832], [-0.053, 0.622, 16.544], [0.653, 8.076, 19.139], [1.96, 0.421, 16.855], [6.332, 0.881, 15.266], [6.077, 2.894, 17.024], [7.443, 5.96, 16.732], [2.943, 2.431, 15.653], [0.411, 5.207, 18.601], [7.298, 10.024, 18.69], [10.374, 6.433, 12.315], [5.853, 7.504, 20.005], [7.346, 9.332, 16.07], [5.655, 5.591, 16.588], [3.77, 0.293, 14.814], [7.467, 2.451, 15.901], [9.275, 3.746, 18.476], [9.713, 3.132, 13.029], [2.328, 9.388, 15.308], [2.282, 4.093, 16.716], [5.568, 8.518, 17.035], [3.778, 2.677, 18.506], [7.917, 3.533, 12.568], [3.047, 8.102, 14.204], [7.532, 7.203, 15.376], [8.983, 1.238, 14.772], [4.901, 7.154, 14.988], [0.847, 2.0, 14.93]]}, "run_times": ["melt and quench of 2 cells with the learned potential PET-MAD, 64 runs (168 atoms): 2,176 to 6,065 s each on 4 vCPUs (AMD EPYC, Intel Xeon).", "r²SCAN relaxation in VASP, 128 runs (168 atoms): 936 to 8,833 s each on 16 vCPUs (AMD EPYC, Intel Xeon).", "HSE06 single point in VASP, 4 runs (168 atoms): 1,689 to 2,091 s each on 16 vCPUs (AMD EPYC)."]}